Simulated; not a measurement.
{"formula": "Mn2RhSi", "space_group": "I-4m2", "property": "magnetic ground state among collinear orders", "method": {"name": "r²SCAN", "program": "dft", "known_error": "On metals of V to Ni other than oxides and halides in our tests, it told rightly whether a magnet has a net moment or is an antiferromagnet in 82 of 96, made strong magnets' net moments 14% too large on average, and gave moments to 13 of 22 that have no magnetic order. Its competing phases and elements may have used any of our builds. Put on one zero, their energies agreed within 0.13 meV per atom in nine of ten, but about one magnetic run in fifty ended in another state."}, "notes": ["The moments are spins alone, and a site's is that within a sphere whose radius is about 0.4 of its atom's shortest bond.", "A label such as Mn1 counts that element's sites, in the structure's order.", "Plain r²SCAN's moments in the antiferromagnetic metals that we tested were about right where the measured ones are large, but 1 to 2 μB too high where those are about 2 μB or less. Plain r²SCAN also gives moments, small or large, to many metals that have no magnetic order.", "r²SCAN's large moments on Mn made several metals' volumes over 5% too large in our tests."], "caution": "Some of these results are doubtful; see the notes after them.", "structure": {"cell": {"a": 3.853, "c": 7.102}, "sites": [["Mn", "2a", 0, 0, 0], ["Mn", "2c", 0, 0.5, 0.25], ["Rh", "2b", 0, 0, 0.5], ["Si", "2d", 0, 0.5, 0.75]], "relaxed_in": "r²SCAN", "starting_structure": "a calculated one from the Alexandria database"}, "values": {"magnetic_order": "antiferromagnetic", "kind_of_order_is_decided_in_this_method": true, "net_moment_μB_per_formula_unit": 0.0, "site_moments_μB": {"Mn1": [3.39, -3.39], "Mn2": [3.55, -3.55], "Rh": [0.15, -0.15], "Si": [0.04, -0.04]}, "list_of_orders": [{"order": "spins opposed in all of the Mn1–Mn2 pairs at 2.62 Å and none of the Mn1–Mn1 pairs at 3.85 Å", "energy_meV_per_magnetic_atom": -257}, {"order": "the ground state's order (spins opposed in 3/4 of the Mn1–Mn2 pairs at 2.62 Å and half of the Mn1–Mn1 pairs at 3.85 Å)", "energy_meV_per_magnetic_atom": -244}, {"order": "spins opposed in half of the Mn1–Mn2 pairs at 2.62 Å and none of the Mn1–Mn1 pairs at 3.85 Å", "energy_meV_per_magnetic_atom": -145}, {"order": "parallel spins", "energy_meV_per_magnetic_atom": 0}]}, "ground_state": {"method": "r²SCAN", "program": "dft", "energy_above_hull_meV_per_atom": 72}, "notes_on_the_results": {"notes": ["By their coarse meshes of k-points, the list's energies can be several meV off.", "Spins are opposed in 3/4 of the Mn1–Mn2 pairs at 2.62 Å.", "This is the lowest state found from 18 collinear starts. The list's distances and energies, per Mn, are from rougher runs with fewer k-points, on one structure close to the final one. With the two compared states relaxed and with the full k-points, this state lies 248 meV per Mn below parallel spins. The order that is lowest in the list ends 4.7 meV per Mn above this one. The list leaves out further states, from −107 up.", "In its magnetic order, a distortion strains the crystal by up to 2.0% and shifts atoms by up to 0.05 Å, which is averaged out in the structure that is given."]}}